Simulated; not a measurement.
{"formula": "Lu2Sn2O7", "space_group": "Fd-3m", "property": "infrared spectrum", "method": {"name": "r²SCAN, from the harmonic vibrations at Γ and the Born charges", "program": "dft", "known_error": "In our tests of r²SCAN on 200 measured infrared and Raman lines of 41 crystals, half of the frequencies were within 1.6% and nine in ten within 7%, soft ones worst, but no intensity was compared with a measurement."}, "notes": ["By symmetry, the optical modes are A1g + Eg + 4T2g, seen in Raman spectra alone; 7T1u, seen in infrared spectra alone; and 3A2u + 3Eu + 2T1g + 4T2u, seen in neither.", "The lines are at their harmonic, transverse frequencies. Stability away from Γ wasn't calculated. Only some are described one by one, mostly the strongest. Intensities are areas, averaged over directions and for a mole of the formula as it's written. A relative one has the largest as 100, and is null where symmetry forbids the line. Only the main shares of the kinetic energy are given. A line with no motion named may still stretch bonds.", "The values leave out spin–orbit coupling.", "The remaining notes are on the crystal's structure and ground state.", "The gap in r²SCAN is typically 20 to 30% too narrow, by our tests."], "values": {"infrared_active_lines": 7, "strongest_line_cm-1": 340, "its_intensity_km_per_mol": 3762, "total_intensity_km_per_mol": 8025, "highest_polar_longitudinal_frequency_cm-1": 708, "lines": [{"frequency_cm-1": 52, "symmetry": "T2u", "relative_intensity": null, "raman_active": false, "kinetic_energy": "Lu 99%"}, {"frequency_cm-1": 92, "symmetry": "T1u", "relative_intensity": 13, "raman_active": false, "kinetic_energy": "Lu 47%, Sn 39%"}, {"frequency_cm-1": 204, "symmetry": "T1u", "relative_intensity": 39, "raman_active": false, "kinetic_energy": "Sn 65%, O 31%"}, {"frequency_cm-1": 340, "symmetry": "T1u", "relative_intensity": 100, "raman_active": false, "kinetic_energy": "O 72%, Sn 24%"}, {"frequency_cm-1": 440, "symmetry": "T1u", "relative_intensity": 19, "raman_active": false, "kinetic_energy": "O 80%, Sn 19%"}, {"frequency_cm-1": 639, "symmetry": "T1u", "relative_intensity": 41, "raman_active": false, "kinetic_energy": "O 95%", "motion": "stretches Sn–O"}, {"frequency_cm-1": 764, "symmetry": "T2g", "relative_intensity": null, "raman_active": true, "kinetic_energy": "O 100%", "motion": "stretches Sn–O"}], "all_absorbing_lines_cm-1": [92, 121, 204, 289, 340, 440, 639], "their_relative_intensities": [13, 1, 39, 0, 100, 19, 41]}, "structure": {"origin_choice": 2, "cell": {"a": 10.3}, "sites": [["Lu", "16c", 0, 0, 0], ["Sn", "16d", 0.5, 0.5, 0.5], ["O", "8a", 0.125, 0.125, 0.125], ["O", "48f", 0.4098, 0.125, 0.125]], "relaxed_in": "r²SCAN", "starting_structure": "a calculated one from the Materials Project"}, "ground_state": {"method": "r²SCAN", "program": "dft", "energy_above_hull_meV_per_atom": 0, "magnetic_order": "none"}, "notes_on_the_results": {"notes": ["The Born charges, as means over directions and each element's atoms, are 3.87 for Lu, 4.09 for Sn and −2.27 for O. A flat surface's strongest phonon polariton, at which the permittivity is −1, lies at 689 cm⁻¹."]}, "run_times": {"this_property": ["r²SCAN DFPT Γ-point phonons, permittivity and Born charges with their ground state (22 atoms, 4×4×4 k-mesh, 4×4×4 k-mesh for the field's response in a reduced basis): 8.3 min on 16 vCPUs (AMD EPYC)."]}}